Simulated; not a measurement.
{"title": "On NiCl₂(10-14), one Ni atom takes 1 CO", "sort": "ligand addition", "process": "A model of a step in thermal atomic layer etching. Materials and reagents are varied systematically, so this pair needn't be a known or workable etch.", "surface": "NiCl₂(10-14). The reacting atom is one of the top Ni atoms, chosen for its low coordination. It starts with 5 Cl as neighbours, of which no Cl is terminal.", "notation": "Each energy is that of its equation's right side less the left, so it's negative where energy is released. What isn't in square brackets is a gas.", "series": [{"series": "On chlorides, heavier halides and chlorinated surfaces, a metal atom takes 1 CO", "what_changes": "the surface", "here": "NiCl₂(10-14)"}, {"series": "On the (10-14) face of a dichloride of the CdCl₂ type, a metal atom takes 1 CO", "what_changes": "the compound", "here": "NiCl₂"}, {"series": "On NiCl₂(10-14), one Ni atom takes 1 of a neutral base", "what_changes": "the ligand", "here": "CO"}, {"series": "On NiCl₂(10-14), one Ni atom takes one CO after another", "what_changes": "their number", "here": 1}], "method": {"slab": "The slab was cut from the crystal, at r²SCAN+rVV10's lattice, as a stoichiometric and nonpolar one whose ending the learned potential PET-MAD chose. Both its sides were relaxed in r²SCAN+rVV10 before its lowest atoms were held. Its ions start in high spin, all parallel. The searches for lower electronic states keep that order, and no Hubbard U is used. For this record DFT relaxed all but the 18 held atoms of the slab's 72 (Ni₂₄Cl₄₈), in a periodic cell of 12.48 by 12.48 Å at 112° (1.44 nm²) that is 27.5 Å high.", "dft": "Plane-wave PAW DFT in our DFT code, with a cutoff of 570 eV (around which the plane waves fade out), the Γ point alone, Gaussian smearing of 0.02 eV and a dipole correction. Each gas is one molecule in a box, at the same cutoff. Structures were converged on r²SCAN+rVV10's own forces, to 0.03 eV/Å unless a doubt says otherwise, by our optimiser, in which a learned potential only chooses the next point. Each energy is then a single point with a search for lower electronic states, magnetic ones included. The values in HSE06-D3(BJ), rev-vdW-DF2, RPBE and ωB97M-V are such single points on r²SCAN+rVV10's structures, and not those methods' own minima or saddles. RPBE has no dispersion term, so can put a state that dispersion binds, as it does a large adsorbed molecule, far too high. The values on a finer k-mesh are single points on the same structures.", "search": "Each changed surface was searched with the potential PET-MAD-S 1.6, learned from r²SCAN without spin, with D3(BJ) added, in 288 to 480 relaxations from random starts, short hot dynamics, ligands placed anew and hops of anions. That potential was shown Mg in place of Ni, and Zn for the reacting atom, and in a second search Ni itself there, for low spin. The lowest forms were then annealed and ranked again by a second learned potential, for further starts. Only forms in which every ligand is whole and bonded to the reacting atom, and no other metal atom has moved by over 1.6 Å, were counted. Those counts include a deeper search, from new starts and with more moves of anions, for the surface without its Ni atom and 2 Cl. The vacancy was also searched without the limit on moves, which gained 0.1 eV at most. Molecules' shapes and spins were searched with the learned potential OrbMol-v2. DFT relaxed the lowest one or few of each, and its own lowest is given. A lower form may exist.", "crystal": "The bulk crystal is NiCl₂ in the space group R-3m, relaxed in r²SCAN+rVV10, with a 7×7×7 mesh of k-points. It starts as a ferromagnet, and its largest moment in μB ends at 1.7 in HSE06-D3(BJ), 1.5 in RPBE, 1.4 in rev-vdW-DF2, 1.6 in r²SCAN+rVV10 and 1.7 in ωB97M-V."}, "known_errors": ["This sort of step hasn't been checked against measurements on surfaces.", "A search with twice the effort and another seed led DFT to a form of one of the changed surfaces over 0.1 eV lower in 11 of 46 repeated cases (by up to 1.33 eV). Those repeats were made without any deeper search. On halides, slabs with 1.5 to 2.1 times the atoms changed 12 cases' energies by 0.076 eV on average (2.1% of their mean size), and by at most 0.22. VASP, on the same structures and where it found the same total moments, changed 26 cases' energies by 0.035 eV on average (1.3% of their mean size), and by at most 0.18. A finer k-mesh changed 24 cases' energies by 0.007 eV on average (0.2% of their mean size), and by at most 0.08.", "With two or more ligands on the atom, one search alone can miss a far lower form. ", "Molecules and crystals passed our check of the changes between like cases, against measured or tabulated enthalpies, which include the vibrations that these energies lack. r²SCAN+rVV10's mean errors, with their shares of the enthalpies' mean size, were 0.17 eV (5%) for 19 sublimations of halides, 0.10 eV (9%) for 13 gaseous dimers and adducts, 0.31 eV (33%) for 9 gas reactions that each exchange two to four F for Cl (half of it from InF₃ alone) and 0.33 eV (35%) for 4 reactions that form gaseous acetylacetonates. In the first two groups its values mostly lie above the enthalpies. On r²SCAN+rVV10's structures the four shares were 4, 8, 50 and 52% in HSE06-D3(BJ); 11, 10, 39 and 46% in rev-vdW-DF2; 43, 42, 41 and 53% in RPBE; 4, 5, 35 and 24% in ωB97M-V.", "Energies are electronic ones, extrapolated to no smearing, with no zero-point, thermal or entropy terms and no spin–orbit coupling. They hold for this slab and coverage, and the slab's size wasn't varied for this case.", "These are differences between minima. No barrier was calculated, nor any decomposition of the ligands, and each gas is the one written molecule, though some would condense or form larger ones."], "values": [{"quantity": "energy to take up the last ligand", "definition": "[the starting surface] + CO → [the surface with 1 CO on its Ni atom]", "eV": {"r²SCAN+rVV10": -0.76, "HSE06-D3(BJ)": -0.54, "rev-vdW-DF2": -0.78, "RPBE": -0.38, "ωB97M-V": -0.44, "r²SCAN+rVV10 on a finer k-mesh": -0.76}, "agreement": "The 4 methods with dispersion agree on the sign, and span 0.34 eV, or 45% of r²SCAN+rVV10's value. RPBE, without dispersion, has the same sign as r²SCAN+rVV10."}, {"quantity": "energy for the atom to leave with its ligands", "definition": "[the surface with 1 CO on its Ni atom] → [the surface without its Ni atom and 2 Cl] + NiCl₂(CO)", "eV": {"r²SCAN+rVV10": 3.3, "HSE06-D3(BJ)": 3.26, "rev-vdW-DF2": 2.67, "RPBE": 1.12, "ωB97M-V": 3.51, "r²SCAN+rVV10 on a finer k-mesh": 3.31}, "agreement": "The 4 methods with dispersion agree on the sign, and span 0.84 eV, or 25% of r²SCAN+rVV10's value. RPBE, without dispersion, has the same sign as r²SCAN+rVV10."}, {"quantity": "energy for the atom to leave as its plain halide", "definition": "[the starting surface] → [the surface without its Ni atom and 2 Cl] + NiCl₂", "eV": {"r²SCAN+rVV10": 3.42, "HSE06-D3(BJ)": 3.31, "rev-vdW-DF2": 2.75, "RPBE": 1.39, "ωB97M-V": 3.47, "r²SCAN+rVV10 on a finer k-mesh": 3.42}, "agreement": "The 4 methods with dispersion agree on the sign, and span 0.72 eV, or 21% of r²SCAN+rVV10's value. RPBE, without dispersion, has the same sign as r²SCAN+rVV10."}, {"quantity": "energy of the whole removal from this site", "definition": "[the starting surface] + CO → [the surface without its Ni atom and 2 Cl] + NiCl₂(CO)", "eV": {"r²SCAN+rVV10": 2.54, "HSE06-D3(BJ)": 2.73, "rev-vdW-DF2": 1.89, "RPBE": 0.74, "ωB97M-V": 3.07, "r²SCAN+rVV10 on a finer k-mesh": 2.55}, "agreement": "The 4 methods with dispersion agree on the sign, and span 1.18 eV, or 46% of r²SCAN+rVV10's value. RPBE, without dispersion, has the same sign as r²SCAN+rVV10."}, {"quantity": "energy of the whole removal from the bulk crystal", "definition": "[one Ni atom's share of the bulk crystal] + CO → NiCl₂(CO)", "eV": {"r²SCAN+rVV10": 1.73, "HSE06-D3(BJ)": 1.98, "rev-vdW-DF2": 1.18, "RPBE": 0.24, "ωB97M-V": 2.22}, "agreement": "The 4 methods with dispersion agree on the sign, and span 1.04 eV, or 60% of r²SCAN+rVV10's value. RPBE, without dispersion, has the same sign as r²SCAN+rVV10."}], "notes": ["For NiCl₂(CO), a form whose total moment is 2 μB smaller lies only 0.15 eV higher in r²SCAN+rVV10. The other methods didn't calculate it."], "states": {"about": "All of these are r²SCAN+rVV10's, unless a key names another method. An atom's number is its place in the cell, and a bonded neighbour is any atom within about 1.3 times the sum of the covalent radii. Atoms' moments are Hirshfeld's. A slab's gap and edges are those of the whole thin slab at its k-points, surface states and underside included, so they aren't the material's own. Where a molecule has no bound empty level, its LUMO is a state of its box. The dipole is the whole cell's, and is positive where its positive end is on top. Numbers differ from state to state. Positions are those of the reacting atom, its ligands and their bonded neighbours, or of the atoms around a vacancy, with the vacuum along +z.", "each": [{"state": "the starting surface", "formula": "Ni₂₄Cl₄₈", "bonded_neighbours_Å": {"Ni23": "Cl61 2.30, Cl66 2.30, Cl48 2.32, Cl58 2.41, Cl57 2.41"}, "bonds_that_tie_it_to_the_surface_Å": {"Ni23": [2.3, 2.3, 2.32, 2.41, 2.41]}, "bader_charges_e": {"Ni23": 1.11}, "moments_muB": {"cell": 48.0, "Ni23": 1.62, "sizes on the other Ni": "1.59 to 1.62"}, "gap_eV": {"r²SCAN+rVV10": 1.77, "HSE06-D3(BJ)": 3.66}, "band_edges_from_the_vacuum_eV": {"r²SCAN+rVV10": {"highest_filled": -6.74, "lowest_empty": -4.97}, "HSE06-D3(BJ)": {"highest_filled": -7.54, "lowest_empty": -3.88}}, "dipole_e_Å": 0.0, "positions_Å": "Ni23 9.66 1.98 13.49; Cl48 9.74 2.10 11.17; Cl57 9.17 4.34 13.56; Cl58 12.03 2.41 13.56; Cl61 10.26 -0.20 13.86; Cl66 7.41 1.73 13.87"}, {"state": "the surface with 1 CO on its Ni atom", "formula": "Ni₂₄COCl₄₈", "other_starts_relaxed_by_dft_lie_higher_by_eV": [0.0, 0.0, 0.0, 0.0, 0.0, 1.01], "bonded_neighbours_Å": {"Ni23": "C73 1.94, Cl66 2.36, Cl61 2.37, Cl48 2.43, Cl57 2.45, Cl58 2.45"}, "bonds_that_tie_it_to_the_surface_Å": {"Ni23": [2.36, 2.37, 2.43, 2.45, 2.45]}, "ligands'_bonds_to_metal_atoms_Å": ["CO: C73–Ni23 1.94"], "rise_from_its_starting_place_Å": 0.23, "bader_charges_e": {"Ni23": 1.12, "C73": 1.17, "sum over the ligands": 0.02}, "moments_muB": {"cell": 48.0, "Ni23": 1.54, "sizes on the other Ni": "1.59 to 1.62"}, "gap_eV": {"r²SCAN+rVV10": 1.75, "HSE06-D3(BJ)": 3.63}, "band_edges_from_the_vacuum_eV": {"r²SCAN+rVV10": {"highest_filled": -6.5, "lowest_empty": -4.75}, "HSE06-D3(BJ)": {"highest_filled": -7.27, "lowest_empty": -3.63}}, "dipole_e_Å": 0.2, "positions_Å": "Ni23 9.70 2.04 13.72; Cl48 9.74 2.11 11.29; Cl57 9.14 4.42 13.57; Cl58 12.11 2.41 13.57; Cl61 10.30 -0.25 13.80; Cl66 7.35 1.74 13.80; C73 9.74 2.09 15.65; O74 9.72 2.03 16.78"}, {"state": "CO", "formula": "CO", "bader_charges_e": {"C1": 1.21}}, {"state": "the surface without its Ni atom and 2 Cl", "formula": "Ni₂₃Cl₄₆", "other_starts_relaxed_by_dft_lie_higher_by_eV": [0.0, 1.11], "bonded_neighbours_Å": {"Cl47": "Ni19 2.32, Ni16 2.32", "Cl57": "Ni23 2.20, Ni19 2.41", "Cl56": "Ni22 2.20, Ni16 2.41", "Ni23": "Cl57 2.20, Cl59 2.24, Cl60 2.29, Cl58 2.30", "Ni22": "Cl56 2.20, Cl63 2.24, Cl54 2.29, Cl45 2.29", "Cl59": "Ni23 2.24, Ni17 2.34", "Ni21": "Cl52 2.36, Cl53 2.37, Cl55 2.38, Cl58 2.40, Cl33 2.40, Cl60 2.44", "Ni17": "Cl61 2.29, Cl33 2.32, Cl59 2.34, Cl48 2.39, Cl60 2.41"}, "moments_muB": {"cell": 46.0, "sizes on the other Ni": "1.59 to 1.64"}, "gap_eV": {"r²SCAN+rVV10": 1.41, "HSE06-D3(BJ)": 3.27}, "dipole_e_Å": 0.2, "positions_Å": "Ni17 15.47 -1.84 13.50; Ni21 15.00 0.59 11.11; Ni22 6.77 4.25 13.47; Ni23 12.85 0.17 13.47; Cl47 9.73 2.09 11.12; Cl56 8.97 4.28 13.61; Cl57 12.05 2.21 13.61; Cl59 13.18 -2.00 13.97"}, {"state": "NiCl₂(CO)", "formula": "NiCOCl₂", "other_starts_relaxed_by_dft_lie_higher_by_eV": [0.15], "bonded_neighbours_Å": {"Ni1": "C4 1.85, Cl3 2.09, Cl2 2.09"}, "bader_charges_e": {"Ni1": 1.02, "Cl2": -0.51, "Cl3": -0.51, "C4": 1.14}, "moments_muB": {"molecule": 2.0, "Ni1": 1.46, "Cl2": 0.25, "Cl3": 0.25}, "homo_lumo_gap_eV": {"r²SCAN+rVV10": 1.3, "HSE06-D3(BJ)": 3.14}, "positions_Å": "Ni1 7.46 7.37 8.20; Cl2 7.67 7.17 6.12; Cl3 6.33 6.82 9.87; C4 8.82 8.48 8.78; O5 9.64 9.16 9.14"}, {"state": "NiCl₂", "formula": "NiCl₂", "bonded_neighbours_Å": {"Ni1": "Cl3 2.04, Cl2 2.04"}, "bader_charges_e": {"Ni1": 0.99, "Cl3": -0.49}, "moments_muB": {"molecule": 2.0, "Ni1": 1.55, "Cl2": 0.22, "Cl3": 0.22}}]}, "run_times": ["r²SCAN+rVV10 relaxation in our DFT code, with the learned potential PET-MAD choosing the steps, 15 runs (69 to 74 atoms): 149 to 492 s each on 16 vCPUs (AMD EPYC).", "r²SCAN+rVV10 single point in our DFT code, with a search for lower electronic states, 19 runs (69 to 74 atoms): 85 to 351 s each on 16 vCPUs (AMD EPYC).", "search for low forms with the learned potential PET-MAD and D3(BJ), 4 runs (69 to 74 atoms): 360 to 751 s each on 16 vCPUs (AMD EPYC, Intel Xeon).", "search for low forms with the learned potential PET-MAD and D3(BJ), 3 runs (69 to 72 atoms): 618 to 865 s each on 32 vCPUs (AMD EPYC, Intel Xeon).", "rev-vdW-DF2 single point in our DFT code, with a search for lower electronic states, 4 runs (69 to 74 atoms): 69 to 119 s each on 16 vCPUs (AMD EPYC).", "RPBE single point in our DFT code, with a search for lower electronic states, 4 runs (69 to 74 atoms): 42 to 64 s each on 16 vCPUs (AMD EPYC).", "HSE06-D3(BJ) single point in our DFT code, with a search for lower electronic states, 4 runs (69 to 74 atoms): 21 to 25 s each on one H200.", "ωB97M-V single point in our DFT code, with a search for lower electronic states, 4 runs (69 to 74 atoms): 49 to 63 s each on one H200.", "anneals by molecular dynamics, and relaxations with a learned potential, and not DFT, 3 runs (69 to 74 atoms): 103 to 121 s each on one shared H100.", "search for a molecule's low forms with the learned potential OrbMol-v2, 3 runs (3 to 5 atoms): 7 to 17 s each on 8 vCPUs (AMD EPYC, Intel Xeon).", "r²SCAN+rVV10 relaxation of a molecule in our DFT code, with the learned potential OrbMol-v2 choosing the steps, 4 runs (2 to 5 atoms): 11 to 93 s each on 16 vCPUs (AMD EPYC).", "r²SCAN+rVV10 single point of a molecule in our DFT code, with a search for lower electronic states, 5 runs (2 to 5 atoms): 32 to 171 s each on 8 vCPUs (AMD EPYC).", "rev-vdW-DF2 single point of a molecule in our DFT code, with a search for lower electronic states, 2 runs (2 to 3 atoms): 18 to 54 s each on 8 vCPUs (AMD EPYC).", "RPBE single point of a molecule in our DFT code, with a search for lower electronic states, 2 runs (2 to 3 atoms): 11 to 25 s each on 8 vCPUs (AMD EPYC).", "HSE06-D3(BJ) single point of a molecule in our DFT code, with a search for lower electronic states (2 atoms): 18 s on 8 vCPUs (AMD EPYC).", "ωB97M-V single point of a molecule in our DFT code, with a search for lower electronic states (2 atoms): 92 s on 8 vCPUs (AMD EPYC).", "r²SCAN+rVV10 single point of a molecule in our DFT code, with a search for lower electronic states, 2 runs (5 atoms): 65 to 69 s each on 16 vCPUs (AMD EPYC).", "rev-vdW-DF2 single point of a molecule in our DFT code, with a search for lower electronic states (5 atoms): 43 s on 16 vCPUs (AMD EPYC).", "RPBE single point of a molecule in our DFT code, with a search for lower electronic states (5 atoms): 26 s on 16 vCPUs (AMD EPYC).", "HSE06-D3(BJ) single point of a molecule in our DFT code, with a search for lower electronic states, 2 runs (3 to 5 atoms): 12 to 13 s each on one H200.", "ωB97M-V single point of a molecule in our DFT code, with a search for lower electronic states (5 atoms): 28 s on one H100.", "ωB97M-V single point of a molecule in our DFT code, with a search for lower electronic states (3 atoms): 22 s on one H200.", "r²SCAN+rVV10 single point of the bulk crystal in our DFT code, with a search for lower electronic states (3 atoms): 4 s on 16 vCPUs (AMD EPYC).", "rev-vdW-DF2 single point of the bulk crystal in our DFT code, with a search for lower electronic states (3 atoms): 5 s on 16 vCPUs (AMD EPYC).", "RPBE single point of the bulk crystal in our DFT code, with a search for lower electronic states (3 atoms): 4 s on 16 vCPUs (AMD EPYC).", "HSE06-D3(BJ) single point of the bulk crystal in our DFT code, with a search for lower electronic states (3 atoms): 46 s on 16 vCPUs (AMD EPYC).", "ωB97M-V single point of the bulk crystal in our DFT code, with a search for lower electronic states (3 atoms): 14 s on one H200."]}